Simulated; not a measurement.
{"formula": "HfVO4", "space_group": "P2/c", "property": "a calculation that gave no result", "of": {"calculation": "magnetocrystalline anisotropy", "settings": {"functional": "r2SCAN", "self-consistent": false}}, "method": {"name": "magnetocrystalline anisotropy, for the crystal as relaxed in r²SCAN+U (U = 1 eV on V)", "program": "dft"}, "notes": ["The remaining notes are on the crystal's structure and ground state.", "r²SCAN+U can choose the wrong magnetic order, or give one to a crystal that really has none.", "A U can give moments to a compound with one d electron that really has none, as it does the metal SrVO₃, and VO₂, whose ions really pair."], "structure": {"cell": {"a": 4.852, "b": 5.116, "c": 5.002, "beta": 96.78}, "sites": [["Hf", "2e", 0, 0.2389, 0.25], ["V", "2f", 0.5, 0.6985, 0.25], ["O", "4g", 0.2365, 0.0789, 0.5948], ["O", "4g", 0.2527, 0.4359, 0.9822]], "relaxed_in": "r²SCAN+U (U = 1 eV on V)", "starting_structure": "a calculated one from the Alexandria database"}, "ground_state": {"method": "r²SCAN+U", "program": "dft", "energy_above_hull_meV_per_atom": 13, "magnetic_order": "antiferromagnetic"}, "notes_on_the_results": {"notes": ["The anisotropy is not settled, since second variation couldn't be solved, and self-consistent runs alone aren't made for an order of so low a symmetry. The finest k-mesh has 64 points, with a smearing of 0.05 eV."]}, "run_times": {"this_calculation": ["r²SCAN single point with force-theorem magnetic anisotropy, stopped by an error (24 atoms, 50 k-points, spin-polarised): 34 s on 16 vCPUs (AMD EPYC).", "r²SCAN single point, 2 runs (24 atoms, spin-polarised): 13 s (50 k-points) and 20 s (64 k-points) on 16 vCPUs (AMD EPYC).", "pymatgen, Ewald sums of magnetic dipoles: 1 s on 4 vCPUs (Intel Xeon).", "Together these used 18 vCPU-minutes."]}}